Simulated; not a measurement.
{"material": "amorphous Si₀.₅Y₀.₅O₁.₅N₀.₁₇ on GaN", "family": "amorphous insulators on GaN and silicon carbide", "design": {"channel": "GaN", "host": "Si", "guest": "Y", "share": 0.5, "nitrogen": 0.1}, "what": "one cell of amorphous Si₀.₅Y₀.₅O₁.₅N₀.₁₇", "formula": "Y21N7O63Si21", "method": "Quenched from the melt with the learned potential PET-MAD, which also gave the vibrations, and relaxed with its cell in r²SCAN (our DFT code). The gap with vibrations is from one snapshot, so its difference from the gap at rest is noisy. A gap is at Γ. It passes over one filled level for every 20 anions, and up to as many empty ones that are spread over fewer than ten atoms. The optical permittivity is from r²SCAN in VASP.", "check_against_measurements": {"summary": "Barriers for holes were compared with 18 photoemission values from three groups, mostly of simple oxides on GaN. A change of insulator within one group's values was 0.63 eV off, against 1.03 eV for predicting no change, but among the metal oxides alone it was hardly better than predicting no change. Barriers for electrons failed the same check (1.6 eV off, no better than no change), and oxynitrides, the interface's own dipole and the other properties are unchecked.", "properties": {"barrier for holes": {"bar": "missed, with an error in a change of 0.63 eV, where 0.5 was allowed and predicting no change gives 1.03", "least_change_taken_as_resolved": "0.65 eV"}}, "failed": {"barrier for electrons": "an error in a change of 1.63 eV, against a bar of 0.50 and 1.60 for predicting no change"}}, "known_limit": "Against 12 measured cases on GaN and SiC, ten of this method's conduction edges were within about 0.8 eV, as often high as low. MgO's was about 3 eV too low, and that of an oxide of Al and Ti 1.5 eV too high. So a change in the barrier for electrons between insulators was no better than predicting none.", "caveats": ["By our own rule, a cell is partly crystallised if its cations' strongest Bragg peak is over half a perfect crystal's. Glassy ones have 0.15 to 0.4 of it, and some lie between.", "The hybrid's gaps of these glasses can miss those of real films by about 2 eV either way. Silica's is 9.9 eV against a measured 8.9 (Afanas'ev and Stesmans, 2000), and MgO's barriers on GaN are 2.3 eV for holes and 0.1 for electrons, against a measured 1.2 and 2.8 (Supardan and colleagues, 2019)."], "quench_ps": 13.8, "partly_crystallised": false, "density_g_cm3": 3.932, "optical_permittivity_zz": 3.176, "gap_ev": {"r2scan": 4.479, "hse06": 5.425, "dielectric_dependent_pbe0": 6.74, "dielectric_dependent_pbe0_with_vibrations": 6.576}, "cations": {"Si": {"anions_around": 4.0, "median_bond_angstrom": 1.639}, "Y": {"anions_around": 6.667, "median_bond_angstrom": 2.343}}, "largest_force_left_ev_angstrom": 0.028, "structure_from_learned_potential": {"lattice_angstrom": [[11.473, 0.0, 0.0], [0.0, 11.473, 0.0], [0.0, 0.0, 11.473]], "sites_fractional": [["Si", 0.2283, 0.9155, 0.2468], ["O", 0.8269, 0.0692, 0.9378], ["Y", 0.3694, 0.4999, 0.9989], ["O", 0.0614, 0.0802, 0.9872], ["Y", 0.7148, 0.1216, 0.1431], ["Si", 0.6808, 0.0088, 0.6965], ["Si", 0.5803, 0.326, 0.0476], ["O", 0.5651, 0.6137, 0.0589], ["O", 0.4435, 0.1802, 0.3197], ["N", 0.903, 0.503, 0.1487], ["O", 0.8001, 0.0926, 0.7021], ["Y", 0.1292, 0.1754, 0.4537], ["Y", 0.8249, 0.1458, 0.476], ["O", 0.5413, 0.27, 0.5], ["O", 0.5343, 0.3882, 0.925], ["O", 0.9355, 0.3583, 0.6867], ["O", 0.2592, 0.5506, 0.8208], ["Y", 0.0885, 0.3729, 0.1163], ["O", 0.1576, 0.3865, 0.4689], ["Si", 0.4176, 0.2726, 0.4303], ["O", 0.1327, 0.5253, 0.0125], ["O", 0.0856, 0.5546, 0.6204], ["Si", 0.8408, 0.5843, 0.2572], ["Si", 0.8268, 0.4005, 0.0713], ["O", 0.9665, 0.2553, 0.4282], ["O", 0.7635, 0.3349, 0.5022], ["O", 0.6379, 0.6087, 0.8338], ["O", 0.1909, 0.9848, 0.1323], ["O", 0.54, 0.8665, 0.9317], ["O", 0.2004, 0.2659, 0.2735], ["Y", 0.9584, 0.4258, 0.5083], ["Y", 0.5131, 0.8324, 0.113], ["O", 0.3676, 0.1432, 0.7375], ["O", 0.1334, 0.7053, 0.1532], ["O", 0.9937, 0.7717, 0.6783], ["Si", 0.548, 0.6174, 0.5055], ["Si", 0.942, 0.0137, 0.0196], ["O", 0.7171, 0.8554, 0.434], ["Y", 0.9715, 0.6689, 0.0397], ["O", 0.6207, 0.3965, 0.6703], ["N", 0.7092, 0.3241, 0.1177], ["O", 0.9124, 0.5606, 0.3808], ["Y", 0.3625, 0.2163, 0.1245], ["Si", 0.2755, 0.6996, 0.1417], ["O", 0.5865, 0.4861, 0.4591], ["O", 0.6543, 0.6645, 0.5822], ["Si", 0.6756, 0.6031, 0.97], ["Si", 0.0638, 0.9007, 0.4579], ["Y", 0.8251, 0.8946, 0.2725], ["Y", 0.8204, 0.7661, 0.5859], ["O", 0.7032, 0.581, 0.2661], ["Si", 0.1905, 0.0243, 0.9966], ["N", 0.1456, 0.2267, 0.654], ["O", 0.5168, 0.9597, 0.3756], ["Y", 0.3457, 0.7873, 0.4643], ["Y", 0.5441, 0.7458, 0.7301], ["Si", 0.1299, 0.5092, 0.8717], ["O", 0.1844, 0.8882, 0.5256], ["Si", 0.0448, 0.2853, 0.7439], ["O", 0.9718, 0.1849, 0.812], ["O", 0.3511, 0.5832, 0.1741], ["O", 0.582, 0.07, 0.7772], ["O", 0.9984, 0.0265, 0.4675], ["O", 0.3615, 0.3542, 0.6783], ["N", 0.3698, 0.4022, 0.3803], ["O", 0.1054, 0.3747, 0.8373], ["O", 0.5012, 0.6779, 0.3867], ["O", 0.2935, 0.0121, 0.3354], ["N", 0.7116, 0.8698, 0.7287], ["O", 0.2667, 0.3467, 0.0415], ["O", 0.3031, 0.1051, 0.9778], ["O", 0.3251, 0.1988, 0.5139], ["O", 0.5102, 0.8552, 0.5646], ["O", 0.1074, 0.8829, 0.3157], ["Y", 0.7741, 0.4533, 0.7695], ["O", 0.928, 0.315, 0.0253], ["O", 0.7738, 0.7024, 0.994], ["Y", 0.4034, 0.9868, 0.8439], ["Y", 0.5213, 0.5253, 0.261], ["O", 0.4802, 0.3794, 0.1368], ["O", 0.7629, 0.4844, 0.9637], ["O", 0.7509, 0.0787, 0.3212], ["Y", 0.0784, 0.6623, 0.3371], ["O", 0.435, 0.6223, 0.5946], ["O", 0.7407, 0.2667, 0.8336], ["O", 0.6883, 0.913, 0.1287], ["O", 0.8973, 0.0393, 0.1495], ["O", 0.1482, 0.4858, 0.2676], ["O", 0.9361, 0.876, 0.9906], ["O", 0.2112, 0.9241, 0.9022], ["Si", 0.4309, 0.0393, 0.3015], ["Si", 0.8348, 0.1642, 0.8237], ["O", 0.3677, 0.8201, 0.7544], ["O", 0.9613, 0.8027, 0.4467], ["Y", 0.2174, 0.7521, 0.8344], ["N", 0.3267, 0.808, 0.2326], ["Si", 0.2919, 0.2318, 0.6574], ["O", 0.4544, 0.0175, 0.1667], ["Si", 0.9982, 0.634, 0.7007], ["Si", 0.6019, 0.9208, 0.482], ["Y", 0.2701, 0.509, 0.5846], ["Si", 0.6334, 0.3734, 0.5319], ["N", 0.0325, 0.6169, 0.8434], ["O", 0.6524, 0.0344, 0.5553], ["O", 0.8677, 0.5853, 0.6595], ["O", 0.5451, 0.188, 0.0326], ["Si", 0.2246, 0.3934, 0.3418], ["O", 0.2308, 0.6457, 0.4497], ["O", 0.3141, 0.716, 0.0038], ["Y", 0.5279, 0.2639, 0.7783], ["Y", 0.7393, 0.8753, 0.9294], ["O", 0.8944, 0.7177, 0.2235]]}, "structure_after_r2scan": {"lattice_angstrom": [[11.132, 0.216, 0.027], [0.216, 11.688, -0.203], [0.027, -0.203, 11.571]], "sites_fractional": [["Si", 0.2348, 0.916, 0.239], ["O", 0.828, 0.0701, 0.9331], ["Y", 0.3568, 0.4943, 0.9976], ["O", 0.0611, 0.0832, 0.9852], ["Y", 0.6958, 0.1198, 0.1424], ["Si", 0.6912, 0.0062, 0.6948], ["Si", 0.5788, 0.3315, 0.0466], ["O", 0.5611, 0.6341, 0.0584], ["O", 0.4559, 0.1812, 0.3186], ["N", 0.899, 0.5029, 0.1605], ["O", 0.8073, 0.0919, 0.7009], ["Y", 0.1344, 0.1682, 0.4453], ["Y", 0.819, 0.1526, 0.4664], ["O", 0.5521, 0.2728, 0.5021], ["O", 0.5311, 0.391, 0.9254], ["O", 0.9348, 0.3507, 0.682], ["O", 0.2341, 0.552, 0.8086], ["Y", 0.0882, 0.3747, 0.1197], ["O", 0.1587, 0.3809, 0.4698], ["Si", 0.4268, 0.2726, 0.4301], ["O", 0.1315, 0.5185, 0.0074], ["O", 0.0785, 0.5313, 0.6254], ["Si", 0.8354, 0.5906, 0.2682], ["Si", 0.8235, 0.4045, 0.0763], ["O", 0.9687, 0.252, 0.4204], ["O", 0.7683, 0.3433, 0.494], ["O", 0.6431, 0.6125, 0.8345], ["O", 0.1701, 0.98, 0.134], ["O", 0.5379, 0.8637, 0.9129], ["O", 0.204, 0.2669, 0.2693], ["Y", 0.9555, 0.4233, 0.505], ["Y", 0.5181, 0.8323, 0.0966], ["O", 0.373, 0.1458, 0.735], ["O", 0.1287, 0.704, 0.1559], ["O", 0.0299, 0.7438, 0.7121], ["Si", 0.5411, 0.6193, 0.5134], ["Si", 0.9419, 0.0178, 0.0197], ["O", 0.7213, 0.8534, 0.4289], ["Y", 0.9669, 0.6561, 0.048], ["O", 0.6299, 0.3982, 0.6754], ["N", 0.7108, 0.3214, 0.1161], ["O", 0.9095, 0.5732, 0.3914], ["Y", 0.3641, 0.2175, 0.1266], ["Si", 0.2725, 0.703, 0.1268], ["O", 0.5809, 0.4887, 0.4679], ["O", 0.6536, 0.6717, 0.578], ["Si", 0.6742, 0.612, 0.9714], ["Si", 0.0682, 0.9097, 0.4543], ["Y", 0.8234, 0.9047, 0.2642], ["Y", 0.8252, 0.7577, 0.575], ["O", 0.693, 0.5858, 0.2752], ["Si", 0.1903, 0.0183, 0.0019], ["N", 0.1478, 0.2171, 0.6422], ["O", 0.5117, 0.9613, 0.3845], ["Y", 0.3351, 0.7956, 0.5259], ["Y", 0.551, 0.7499, 0.7342], ["Si", 0.1147, 0.4946, 0.8681], ["O", 0.1848, 0.9287, 0.5313], ["Si", 0.0481, 0.2774, 0.7374], ["O", 0.9787, 0.1833, 0.81], ["O", 0.3436, 0.5868, 0.1684], ["O", 0.5887, 0.0663, 0.7798], ["O", 0.9859, 0.0261, 0.4408], ["O", 0.3625, 0.3506, 0.6756], ["N", 0.3737, 0.3991, 0.3824], ["O", 0.118, 0.36, 0.8302], ["O", 0.4792, 0.6788, 0.4042], ["O", 0.296, 0.022, 0.3167], ["N", 0.7287, 0.869, 0.7223], ["O", 0.2649, 0.3395, 0.0388], ["O", 0.3087, 0.0918, 0.9893], ["O", 0.3359, 0.197, 0.5089], ["O", 0.5166, 0.865, 0.5749], ["O", 0.1262, 0.8724, 0.322], ["Y", 0.7891, 0.4547, 0.7825], ["O", 0.9332, 0.3298, 0.0173], ["O", 0.7751, 0.7077, 0.9937], ["Y", 0.3983, 0.9896, 0.8324], ["Y", 0.5073, 0.533, 0.2685], ["O", 0.4759, 0.3882, 0.1365], ["O", 0.7541, 0.489, 0.976], ["O", 0.7358, 0.0785, 0.3186], ["Y", 0.0851, 0.6632, 0.3436], ["O", 0.435, 0.6241, 0.6137], ["O", 0.7427, 0.2678, 0.8356], ["O", 0.6949, 0.9151, 0.117], ["O", 0.892, 0.0478, 0.1477], ["O", 0.1502, 0.4853, 0.2757], ["O", 0.9424, 0.8806, 0.9914], ["O", 0.216, 0.9199, 0.9043], ["Si", 0.4411, 0.0424, 0.2995], ["Si", 0.8389, 0.1625, 0.8231], ["O", 0.3517, 0.8216, 0.7301], ["O", 0.9818, 0.8031, 0.4656], ["Y", 0.2034, 0.7535, 0.8223], ["N", 0.337, 0.8167, 0.1955], ["Si", 0.2968, 0.2294, 0.6508], ["O", 0.4814, 0.0234, 0.168], ["Si", 0.9919, 0.6117, 0.7106], ["Si", 0.6043, 0.9219, 0.4841], ["Y", 0.2691, 0.5058, 0.5923], ["Si", 0.6364, 0.3802, 0.5372], ["N", 0.9821, 0.5668, 0.8481], ["O", 0.6595, 0.0329, 0.5562], ["O", 0.8602, 0.5876, 0.652], ["O", 0.5413, 0.197, 0.0266], ["Si", 0.2257, 0.389, 0.3448], ["O", 0.2228, 0.6571, 0.4763], ["O", 0.2977, 0.6984, 0.9871], ["Y", 0.5371, 0.2645, 0.7791], ["Y", 0.7508, 0.8758, 0.9215], ["O", 0.8877, 0.7189, 0.232]]}, "run_times": ["r²SCAN and HSE06 on the channel's crystal in our DFT code (4 atoms): 11 s on 16 vCPUs (Intel Xeon).", "melt, quench and vibrations of the glass with PET-MAD, 6 runs (112 atoms): 2,660 to 3,033 s each on 4 vCPUs (AMD EPYC).", "r²SCAN relaxation of the glass in our DFT code, 6 runs (112 atoms): 192 to 630 s each on 16 vCPUs (AMD EPYC, Intel Xeon).", "levels of the glass in our DFT code, once with HSE06 and twice with dielectric-dependent PBE0, 6 runs (112 atoms): 183 to 418 s each on 16 vCPUs (AMD EPYC, Intel Xeon).", "melt and quench of the insulator on the channel with PET-MAD, 10 runs (294 atoms): 1,154 to 3,158 s each on 16 vCPUs (AMD EPYC, Intel Xeon).", "r²SCAN relaxation of the stack in our DFT code, 10 runs (384 atoms): 391 to 942 s each on 16 vCPUs (AMD EPYC, Intel Xeon)."]}